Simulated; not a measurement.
{"formula": "MgSnAsP", "space_group": "Cc", "property": "phonon spectrum", "method": {"name": "harmonic phonons by finite displacements in r²SCAN+rVV10", "program": "The DFT code for the forces and phonopy 4.13 for the dynamical matrices, with our own scripts for the force constants, their interpolation and the sums", "known_error": "In our tests of r²SCAN on insulators without moments, the highest optical frequency at Γ, without any longitudinal shift, was typically 1.3% from the measured one (91 crystals) and the entropy at 298 K 1.2% (62), with nine in ten within about 6 and 4%, but one soft polar mode was 30% too low. Those tests had phonopy's usual interpolation, and not this one, which hasn't been tested against measurement. It's least sure for the softest sound waves, which it can make too stiff or too soft, and so for the displacements, above all in layers, chains or molecules."}, "notes": ["The force constants are from frozen waves at 6 distinct wavevectors, on a superlattice that is at least 11 Å across.", "The LO–TO splitting is from Born charges and ε∞ found by perturbation theory with r²SCAN.", "The optical frequencies at Γ are without the shift of the longitudinal modes.", "The sums over the modes are given whether or not the crystal survives to each temperature, and leave out anharmonicity and thermal expansion.", "An instability between the calculated wavevectors could be missed, as could a weak one to a uniform strain.", "The Debye temperature is that of a Debye spectrum with the same mean frequency, and can lie far from the usual one, which rests on the sound waves.", "Wavevectors q are in the reciprocal axes of the conventional cell. After ≡ comes the shortest equivalent one.", "The values leave out spin–orbit coupling.", "The remaining notes are on the crystal's structure and ground state.", "The gap in r²SCAN+rVV10 is typically 20 to 30% too narrow, by our tests."], "values": {"has_imaginary_modes": false, "highest_frequency_cm-1": 375, "optical_frequencies_at_gamma_cm-1": [74, 74, 100, 106, 107, 118, 201, 210, 212, 221, 229, 244, 245, 283, 285, 322, 324, 325, 330, 353, 357], "highest_longitudinal_frequency_at_gamma_cm-1": 375, "frequencies_at_zone_boundary_cm-1": {"q = (1/2, 1/2, 1/2)": [50, 65, 72, 85, 87, 93, 110, 116, 125, 170, 193, 207, 219, 227, 240, 270, 279, 280, 325, 328, 330, 344, 350, 360], "q = (1, 0, 0) ≡ (0, 1, 0)": [50, 54, 55, 55, 72, 76, 99, 114, 152, 183, 196, 216, 229, 230, 248, 266, 283, 285, 321, 326, 327, 337, 351, 354], "q = (1, 0, 1/2)": [52, 52, 55, 55, 75, 75, 104, 104, 169, 169, 205, 205, 228, 228, 261, 261, 284, 284, 326, 326, 328, 328, 354, 354], "q = (1/2, 1/2, 0)": [53, 65, 71, 78, 87, 91, 111, 117, 144, 162, 186, 195, 224, 226, 254, 259, 280, 285, 323, 326, 337, 346, 350, 353], "q = (0, 0, 1/2)": [59, 59, 66, 66, 77, 77, 86, 86, 139, 139, 219, 219, 228, 228, 267, 267, 285, 285, 327, 327, 333, 333, 355, 355]}, "dispersion_cm-1": {"(ζ, 0, 0)": {"ζ = 0": [0, 0, 0, 74, 74, 100, 106, 107, 119, 201, 210, 212, 221, 235, 244, 247, 283, 285, 322, 325, 327, 333, 357, 374], "ζ = 1/4*": [27, 28, 56, 74, 80, 96, 97, 110, 119, 201, 202, 205, 220, 231, 252, 254, 282, 284, 323, 327, 328, 334, 355, 368], "ζ = 1/2*": [45, 47, 65, 72, 77, 96, 98, 112, 144, 174, 193, 204, 226, 227, 258, 262, 281, 284, 325, 325, 334, 336, 353, 355], "ζ = 3/4*": [53, 54, 60, 62, 77, 88, 94, 105, 161, 185, 193, 198, 228, 228, 256, 266, 282, 285, 323, 326, 332, 338, 349, 352], "ζ = 1": [50, 54, 55, 55, 72, 76, 99, 114, 152, 183, 196, 216, 229, 230, 248, 266, 283, 285, 321, 326, 327, 337, 351, 354]}, "(0, ζ, 0)": {"ζ = 0": [0, 0, 0, 74, 74, 100, 106, 107, 117, 201, 210, 214, 221, 229, 244, 245, 285, 289, 324, 324, 330, 335, 353, 375], "ζ = 1/4*": [21, 29, 45, 74, 81, 93, 99, 112, 122, 195, 208, 214, 218, 229, 243, 250, 284, 287, 323, 327, 330, 335, 352, 372], "ζ = 1/2*": [38, 53, 73, 75, 78, 89, 90, 119, 125, 188, 202, 212, 220, 229, 242, 259, 283, 285, 323, 329, 332, 334, 351, 364], "ζ = 3/4*": [48, 58, 67, 68, 74, 77, 91, 120, 138, 188, 197, 213, 227, 229, 245, 264, 283, 285, 322, 327, 329, 336, 352, 355], "ζ = 1": [50, 54, 55, 55, 72, 76, 99, 114, 152, 183, 196, 216, 229, 230, 248, 266, 283, 285, 321, 326, 327, 337, 351, 354]}, "(0, 0, ζ)": {"ζ = 0": [0, 0, 0, 74, 74, 101, 106, 107, 118, 201, 210, 212, 221, 233, 244, 245, 283, 289, 322, 325, 325, 339, 357, 366], "ζ = 1/8*": [20, 20, 32, 74, 74, 98, 100, 106, 115, 204, 207, 213, 217, 233, 248, 250, 282, 288, 323, 326, 326, 338, 356, 365], "ζ = 1/4*": [37, 37, 61, 73, 73, 89, 90, 99, 110, 189, 210, 215, 221, 232, 255, 260, 282, 288, 323, 327, 329, 336, 354, 362], "ζ = 3/8*": [52, 52, 69, 70, 79, 79, 82, 92, 117, 165, 216, 218, 226, 230, 263, 266, 284, 287, 325, 329, 332, 333, 353, 358], "ζ = 1/2": [59, 59, 66, 66, 77, 77, 86, 86, 139, 139, 219, 219, 228, 228, 267, 267, 285, 285, 327, 327, 333, 333, 355, 355]}}, "density_of_states": {"bin_width_cm-1": 20, "percent_of_modes": [0, 1, 7, 11, 10, 5, 2, 2, 2, 6, 5, 7, 5, 4, 8, 0, 15, 9, 1]}, "mean_frequency_cm-1": 204, "mean_frequency_by_element_cm-1": {"Mg": 246, "Sn": 135, "As": 162, "P": 273}, "debye_temperature_of_the_mean_frequency_K": 391, "widest_gap_cm-1": 31, "branch_groups": [{"branches": 16, "range_cm-1": [0, 270], "kinetic_energy_percent": {"Sn": 35, "As": 34, "Mg": 18, "P": 13}}, {"branches": 2, "range_cm-1": [279, 290], "kinetic_energy_percent": {"Mg": 73, "As": 23}}, {"branches": 6, "range_cm-1": [321, 375], "kinetic_energy_percent": {"P": 65, "Mg": 29}}], "zero_point_energy_meV_per_atom": 37.9, "vibrational_free_energy_meV_per_atom": {"50 K": 37, "100 K": 34, "200 K": 16, "298 K": -11, "600 K": -137, "1000 K": -363}, "vibrational_entropy_J_per_K_mol_atoms": {"50 K": 3.9, "100 K": 10.6, "200 K": 22.5, "298 K": 31.1, "600 K": 47.6, "1000 K": 60.2}, "isochoric_heat_capacity_J_per_K_mol_atoms": {"50 K": 6.6, "100 K": 13.4, "200 K": 20.3, "298 K": 22.6, "600 K": 24.3, "1000 K": 24.7}, "isochoric_specific_heat_at_298_K_J_per_g_K": 0.364, "mean_on_site_force_constant_N_per_m": {"Mg": 99, "Sn": 178, "As": 144, "P": 153}, "rms_displacement_along_one_axis_at_298_K_Å": {"Mg": 0.117, "Sn": 0.1, "As": 0.103, "P": 0.102}, "rms_displacement_along_one_axis_at_0_K_Å": {"Mg": 0.061, "Sn": 0.039, "As": 0.044, "P": 0.052}, "rms_displacement_by_axis_at_298_K_Å": {"Mg": {"a": 0.115, "b": 0.115, "c": 0.119}, "Sn": {"a": 0.101, "b": 0.102, "c": 0.097}, "As": {"a": 0.102, "b": 0.102, "c": 0.107}, "P": {"a": 0.101, "b": 0.102, "c": 0.099}}}, "structure": {"cell": {"a": 8.455, "b": 8.457, "c": 7.181, "beta": 125.78}, "sites": [["Mg", "4a", 0, 0.1332, 0], ["Sn", "4a", 0.0102, 0.3784, 0.5001], ["As", "4a", 0.131, 0.1234, 0.7495], ["P", "4a", 0.1301, 0.3782, 0.2507]], "relaxed_in": "r²SCAN+rVV10", "starting_structure": "a calculated one from the Open Quantum Materials Database"}, "ground_state": {"method": "r²SCAN+rVV10", "program": "dft", "energy_above_hull_meV_per_atom": 2, "magnetic_order": "none"}, "notes_on_the_results": {"notes": ["For the interpolation, each force constant, apart from the dipoles' part, which is summed by Ewald's method, is shared among its pair's periodic images, with weights that fall as the seventh power of their distance, and the shares are then adjusted to meet Born and Huang's conditions of rotational invariance and zero stress. That leaves the modes at the superlattice's own wavevectors as they were calculated.", "The zone's boundary is listed only where a wave doubles the cell. The softest mode there has 56% of its kinetic energy on Sn and 36% on As.", "The dispersion's lines are in the reciprocal axes of the conventional cell, and run from Γ up to the wave that doubles the primitive cell. A point with * is interpolated, which is least sure for the lowest branches, and can make a real mode imaginary, or an imaginary one real. At ζ = 0 the longitudinal modes have their shift for that direction."]}, "run_times": {"this_property": ["r²SCAN+rVV10 single point (8 atoms, 128 k-points): 23 s on 4 vCPUs (AMD EPYC).", "r²SCAN+rVV10 single point, 110 runs: from 8 s (8 atoms, 128 k-points) to 35 s (16 atoms, 64 k-points) on 16 vCPUs (AMD EPYC), summing to 28 min.", "r²SCAN DFPT permittivity and Born charges with their ground state (8 atoms, 120 k-points, 420-point k-mesh for the density and further k-points of its own for the field's response): 99 s on 16 vCPUs (AMD EPYC).", "phonopy, phonon spectrum and thermal properties from given force constants (8 atoms): 2 s on 4 vCPUs (AMD EPYC).", "phonopy, phonon spectrum and thermal properties from given force constants (8 atoms): 8 s on 1 vCPU (Intel Xeon).", "phonopy, phonon density of states from given force constants (8 atoms): 3 s on 1 vCPU (Intel Xeon).", "phonopy, phonon dispersion from given force constants (8 atoms): 1 s on 1 vCPU (Intel Xeon).", "Together these used 8.0 vCPU-hours."]}}